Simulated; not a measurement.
{"formula": "Y4PS", "space_group": "C2/m", "property": "magnetic ground state among collinear orders", "method": {"name": "r²SCAN+rVV10", "program": "dft", "known_error": "On metals with no moment on V to Ni or in an f shell in our tests, it told rightly whether a magnet has a net moment or is an antiferromagnet in 4 of 7, gave moments to 7 of 18 that have no magnetic order, and made weak magnets' moments several times too large. Its competing phases and elements may have used any of our builds. Put on one zero, their energies agreed within 0.13 meV per atom in nine of ten, but about one magnetic run in fifty ended in another state."}, "notes": ["The moments are spins alone, and a site's is that within a sphere whose radius is about 0.4 of its atom's shortest bond.", "A label such as Y1 counts that element's sites, in the structure's order."], "caution": "Some of these results are doubtful; see the notes after them.", "structure": {"cell": {"a": 14.178, "b": 3.846, "c": 6.653, "beta": 118.02}, "sites": [["Y", "4i", 0.1286, 0, 0.4603], ["Y", "4i", 0.3711, 0, 0.0359], ["P", "2a", 0, 0, 0], ["S", "2d", 0, 0.5, 0.5]], "relaxed_in": "r²SCAN+rVV10", "starting_structure": "a calculated one from the Alexandria database"}, "values": {"magnetic_order": "antiferromagnetic", "kind_of_order_is_decided_in_this_method": true, "net_moment_μB_per_formula_unit": 0.0, "site_moments_μB": {"Y1": [0.11, -0.11], "Y2": [0.1, -0.1]}, "list_of_orders": [{"order": "the ground state's order (spins opposed in all of the Y1–Y1 pairs at 3.67 Å, all of the Y2–Y2 pairs at 3.68 Å, none of the Y1–Y2 pairs at 3.80 Å, none of the Y1–Y1 pairs at 3.87 Å, 1/3 of the Y2–Y2 pairs at 3.88 Å, all of the Y1–Y1 pairs at 3.91 Å, all of the Y2–Y2 pairs at 5.50 Å and all of the Y1–Y1 pairs at 5.50 Å)", "energy_meV_per_magnetic_atom": -37}, {"order": "spins opposed in none of the Y1–Y1 pairs at 3.67 Å, none at 3.87 Å, all at 3.91 Å and all at 5.50 Å", "energy_meV_per_magnetic_atom": -14.7}, {"order": "spins opposed in none of the Y1–Y1 pairs at 3.67 Å, none of the Y2–Y2 pairs at 3.68 Å, none of the Y1–Y2 pairs at 3.80 Å, none of the Y1–Y1 pairs at 3.87 Å, 1/3 of the Y2–Y2 pairs at 3.88 Å, all of the Y1–Y1 pairs at 3.91 Å, all of the Y2–Y2 pairs at 5.50 Å and all of the Y1–Y1 pairs at 5.50 Å", "energy_meV_per_magnetic_atom": -14.5}, {"order": "weak moments", "energy_meV_per_magnetic_atom": 0}]}, "ground_state": {"method": "r²SCAN+rVV10", "program": "dft", "energy_above_hull_meV_per_atom": 67}, "notes_on_the_results": {"notes": ["By their coarse meshes of k-points, the list's energies can be several meV off.", "Spins are opposed in all of the Y1–Y2 pairs at 3.76 Å and in all of the Y1–Y1 pairs at 3.76 Å. The spins form alternating (100) layers, 3.0 to 3.2 Å apart. The pairs that S bridges at over 140° are Y–S–Y at 5.50 Å (180°), all opposed. Only some starts reach its moments, and DFT often gives such a metal moments that the real one lacks, so this one's may not be real.", "This is the lowest state found from 13 collinear starts. The list's distances and energies, per Y, are from rougher runs with fewer k-points, on the structure relaxed from parallel spins. With the two compared states relaxed and with the full k-points, this state lies 42 meV per Y below the state with weak moments. The list leaves out further states, from −14.2 up."]}}